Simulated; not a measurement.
{"formula": "C12H5Cl2N5O7", "space_group": "P-1", "property": "band gap", "method": {"name": "HSE06, without phonons or spin–orbit coupling, but for the values that name the coupling", "program": "dft", "known_error": ""}, "notes": ["Coordinates of k are in the reciprocal axes of the conventional cell."], "structure": {"cell": {"a": 8.087, "b": 8.271, "c": 12.363, "alpha": 93.66, "beta": 101.22, "gamma": 120.32}, "sites": [["C", "2i", 0.1049, 0.2367, 0.0921], ["C", "2i", 0.1378, 0.3063, 0.9944], ["C", "2i", 0.2055, 0.1519, 0.1383], ["C", "2i", 0.23, 0.7946, 0.5798], ["C", "2i", 0.2341, 0.6956, 0.4864], ["C", "2i", 0.2418, 0.9676, 0.5772], ["C", "2i", 0.2392, 0.7685, 0.3888], ["C", "2i", 0.2519, 0.0379, 0.4785], ["C", "2i", 0.2447, 0.9391, 0.3787], ["C", "2i", 0.2661, 0.2874, 0.9414], ["C", "2i", 0.3421, 0.1402, 0.0917], ["C", "2i", 0.3691, 0.206, 0.9927], ["H", "2i", 0.0026, 0.248, 0.132], ["H", "2i", 0.0615, 0.3735, 0.9574], ["H", "2i", 0.2459, 0.0492, 0.6507], ["H", "2i", 0.2329, 0.5643, 0.4892], ["H", "2i", 0.4225, 0.0778, 0.1302], ["O", "2i", 0.0393, 0.0855, 0.2769], ["O", "2i", 0.1268, 0.6276, 0.201], ["O", "2i", 0.2103, 0.2787, 0.5441], ["O", "2i", 0.3376, 0.7838, 0.9874], ["O", "2i", 0.393, 0.3305, 0.4276], ["O", "2i", 0.3538, 0.6006, 0.3094], ["O", "2i", 0.4708, 0.1365, 0.8442], ["N", "2i", 0.1656, 0.0752, 0.2387], ["N", "2i", 0.2401, 0.6578, 0.2916], ["N", "2i", 0.2871, 0.2302, 0.4835], ["N", "2i", 0.2657, 0.0025, 0.2785], ["N", "2i", 0.4885, 0.8139, 0.0543], ["Cl", "2i", 0.2131, 0.7003, 0.7002], ["Cl", "2i", 0.2989, 0.3723, 0.8197]], "relaxed_in": "r²SCAN+rVV10", "starting_structure": "a measured one from the Crystallography Open Database"}, "values": {"band_gap_eV": 3.05, "gap_type": "indirect", "valence_top_at": "zone-boundary point k = (0, 0.5, 0)", "conduction_bottom_at": "zone-boundary point k = (−0.5, 0.5, 0.5)", "least_direct_gap_eV": 3.09, "least_direct_gap_at": "zone-boundary point k = (0.5, −0.5, 0)", "band_gap_with_spin_orbit_eV": 3.05}, "ground_state": {"method": "r²SCAN+rVV10", "program": "dft", "energy_above_hull_meV_per_atom": 626, "band_gap_eV": 2.29, "magnetic_order": "none"}, "notes_on_the_results": {"notes": ["Spin–orbit coupling doesn't change the gap in r²SCAN on this structure, and so is taken not to change HSE06's."]}, "run_times": {"this_property": ["HSE06 single point with band energies (62 atoms, 18 k-points, bands at 7 k-points): 56 s on 32 vCPUs (Intel Xeon).", "r²SCAN single point, 2 runs (62 atoms): 16 s (18 k-points) and 46 s (75 k-points) on 16 vCPUs (Intel Xeon).", "r²SCAN single point with band energies, 3 runs (62 atoms, 18 k-points): from 14 s (bands at 30 k-points) to 57 s (bands at 96 k-points) on 16 vCPUs, summing to 1.9 min.", "r²SCAN+SOC single point with band energies (62 atoms, 18 k-points, with a search for the band edges over many further k-points): 57 s on 16 vCPUs (Intel Xeon).", "Together these used 92 vCPU-minutes.", "Of these, the runs added for a study of the band edges with spin–orbit coupling (methods run: r²SCAN, r²SCAN+SOC) used 62 vCPU-minutes.", "A calculation may also rest on runs that weren't added for it."]}}